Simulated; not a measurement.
{"subject": "Diffusion of one Cu adatom on Si(100)-(2×1), with one Cl on each dimer atom", "series": ["Adatoms on Si(100)-(2×1), with one Cl on each dimer atom, in which the adatom changes"], "substrate": "The cell has Cl₈H₁₆Si₅₆ and one adatom, in 10.87 × 10.87 Å at 90°, and is 26.4 Å high. The slab was cut from the bulk crystal, with 7 atomic layers and an H-capped back. The lowest 2 layers and their H are held. Its lattice constants are r²SCAN+rVV10's. The clean slab was relaxed in each semilocal method, also from one random shake, which found nothing lower by over 0.02 eV.", "method": {"r²SCAN+rVV10": "Plane-wave PAW in the DFT code, with a cutoff of 510 eV (the middle of a smooth one), 2 × 2 k-points shifted off Γ, Gaussian smearing of 0.01 eV extrapolated to zero, and a dipole correction. Spin is collinear, with a free moment. Each site and saddle is converged to 0.03 eV/Å on DFT's own forces, and each saddle's DFT curvature along its path is negative or nearly zero, unless a doubt says otherwise. Forces had an SCF tolerance of 1e-6 eV an atom, which is looser than the default. Each energy had the default, and the program's search for lower electronic states.", "rev-vdW-DF2": "Converged in the same way in the same cell, with a cutoff of 510 eV. Its points began at r²SCAN+rVV10's, and it had no search of its own for other sites or paths.", "PBEsol": "Converged in the same way in the same cell, with a cutoff of 510 eV. Its points began at r²SCAN+rVV10's, and it had no search of its own for other sites or paths.", "HSE06+D3(BJ)": "Single points on r²SCAN+rVV10's structures, at 510 eV, with the search for lower electronic states. D3 has its published weights, under which its coefficients can jump along a path, so the barriers are HSE06's without it. Only each route's highest saddle was repeated.", "search": "The learned potential PET-MAD-S v1.6.0, corrected to this case's 60 r²SCAN+rVV10 points, proposed the structures. From 14 unlike places it found 8 sites and traced 15 paths between sites. Exchange with the surface's atoms isn't covered. Every energy here is DFT's, but which sites a saddle joins, and the stability of each point in other directions, rest on that corrected potential. Routes that stop at a minimum beneath the surface weren't sought.", "left_out": "The energies have no zero-point or thermal part, and no spin–orbit coupling. The cell is neutral, and the surface has no defects but those named."}, "known_errors": ["Against 87 measured barriers on flat faces, mostly of metals, r²SCAN+rVV10's median error is 26% (0.08 eV), more often too high than too low, which misses our mark of 20%. Between cases that share an adatom or a substrate and differ by over 0.1 eV, it has the right order in 169 of 186 pairs, with a mean error of 47% of the mean difference. The measurements have errors too, and those of different laboratories sometimes differ severalfold. Only 9 of them aren't on metals (Ge(001), Si(001), TiO2(110), graphene), and there the median error is 31% (0.09 eV), or 26% in PBEsol.", "Against 26 measured adsorption energies of metal atoms, nearly all on metals, r²SCAN+rVV10's median error is 26% (0.53 eV; always guessing the measured median gives 15%), and it binds too strongly in 21. That misses our mark of 10%.", "A harder search from other starts, begun on another potential, was made for 19 random cases of this sort (4 slower ones, on the less symmetric faces above all, had not ended, and may do worse). It changed 1 of 18 barriers by over 0.03 eV (+0.12 eV), and 3 more had a value in only one of the searches. Rearranged structures are only met by chance, and it met one over 0.1 eV below the usual search's lowest in 4 of those cases. In one its lowest site was 0.1 eV (3%) lower.", "Thicker or wider slabs of this sort weren't tried with an adatom."], "meanings": "An adsorption energy is from the clean slab and the free atom, and is negative where the atom binds. A barrier for hopping is the highest saddle on the lowest route that was found from the adatom's lowest site to a copy of it, less that site's energy. A structure counts as rearranged, and not as a site, if an atom of the slab has left its place, or if the adatom lies over 2 Å below where it would touch the slab from above (by covalent radii). The capping Cl isn't counted in that height, so a site may lie between the caps or under them. At a site no such Cl has come off the slab.", "doubts": ["Some of these results are doubtful; see the notes after them."], "energies_eV": {"barrier for hopping, in the easiest direction": {"r²SCAN+rVV10": 0.239, "rev-vdW-DF2": 0.184, "PBEsol": 0.282, "HSE06": 0.236}, "adsorption energy": {"r²SCAN+rVV10": -2.216, "rev-vdW-DF2": -1.755, "PBEsol": -2.496, "HSE06+D3(BJ)": -1.792}, "adsorption energy in the rearranged structure": {"r²SCAN+rVV10": -2.335}}, "agreement_between_methods": ["The barrier for hopping spans 0.098 eV among these 4 methods, or 42% of their mean size.", "The adsorption energy spans 0.741 eV among these 4 methods, or 36% of their mean size.", "They agree on the sign of each energy that more than one of them gives."], "rates_per_second": {"about": "At 25, 100, 250 and 400 °C, for crossing one copy of that saddle from the site that its barrier counts from, by transition-state theory with no tunnelling or recrossing. Every method takes r²SCAN+rVV10's prefactors, which treat the adatom alone, on a held slab, as a quantum harmonic oscillator. The prefactors haven't been checked against measurements, and an error of 0.1 eV in a barrier changes a rate 49-fold at 25 °C and 5.6-fold at 400 °C.", "hopping, in the easiest direction": {"prefactor": "5.3e12, 5.2e12, 5.2e12, 5.1e12 (from vibrations of 1.8, 5.1 and 6.2 THz at the site, and 2.0 and 5.6 THz across the saddle)", "r²SCAN+rVV10": "4.8e8, 3.1e9, 2.6e10, 8.3e10", "rev-vdW-DF2": "4.1e9, 1.7e10, 8.7e10, 2.2e11", "PBEsol": "9.0e7, 8.1e8, 9.9e9, 4.0e10", "HSE06": "5.4e8, 3.4e9, 2.7e10, 8.8e10", "fastest_over_slowest": "45, 21, 8.8, 5.4"}}, "routes_in_r²SCAN+rVV10": {"barrier for hopping, in the easiest direction": "Routes of this height span the whole plane. On the corrected potential one of them has 5 moves, of 1.2, 0.5, 2.0, 0.5 and 1.2 Å, and advances by (-2.7, -2.7) Å."}, "sites_and_saddles_in_r²SCAN+rVV10": {"lowest site": {"nearest_neighbours_A": "2 Cl at 2.25, 1 Si at 2.34, 2 Si at 2.42", "height_over_the_clean_slab's_outermost_atom_A": -0.88, "most_displaced_atom_of_the_slab": "Si, by 0.17 Å", "adatom's_Bader_charge_e": 0.37, "adatom's_Hirshfeld_moment_muB": 0.0, "atoms_around_the_adatom_A": "Cu 0.00 0.00 0.00; Cl -1.51 -1.40 0.90; Cl 1.40 1.51 0.90; Si -0.03 0.03 -2.34; Si 1.88 0.94 -1.20; Si -0.94 -1.88 -1.20; Si 3.52 -0.78 -1.10; Si 0.78 -3.53 -1.10; Si -1.46 1.46 -3.55; Si 1.30 -1.30 -3.75"}, "saddle of the hop": {"energy_over_the_lowest_site_eV": 0.239, "nearest_neighbours_A": "1 Cl at 2.29, 1 Si at 2.33, 1 Si at 2.46", "height_over_the_clean_slab's_outermost_atom_A": -1.72, "most_displaced_atom_of_the_slab": "Cl, by 0.82 Å", "adatom's_Hirshfeld_moment_muB": 0.0, "adatom's_rough_share_of_the_motion_along_the_path": 0.87, "atoms_around_the_adatom_A": "Cu 0.00 0.00 0.00; Cl -1.76 0.69 1.30; Si 1.84 -0.32 -1.39; Si 0.90 -2.27 -0.23; Cl 0.53 -1.93 1.82; Si 0.40 1.07 -2.72; Si -1.01 2.54 -1.54; Si -2.78 1.54 -0.44; Si -0.92 -3.11 -1.44; Cl 3.11 1.05 1.71; Si 3.66 0.58 -0.22; Si -2.32 -1.68 -2.71; Si -3.77 -0.26 -1.51; Cl 0.38 3.71 1.66"}, "other site 1": {"energy_over_the_lowest_site_eV": 0.204, "nearest_neighbours_A": "1 Cl at 2.35, 1 Si at 2.38, 1 Si at 2.43, 1 Cl at 2.46, 1 Cl at 2.53", "height_over_the_clean_slab's_outermost_atom_A": -1.07, "most_displaced_atom_of_the_slab": "Cl, by 0.94 Å, with its neighbours 1 Si at 2.17, 1 Cu at 2.46 Å", "adatom's_Hirshfeld_moment_muB": 0.0, "atoms_around_the_adatom_A": "Cu 0.00 0.00 0.00; Cl -0.21 -2.01 1.21; Si 1.09 -0.28 -2.09; Si 0.22 -2.24 -0.90; Cl -2.25 0.76 0.65; Cl 2.09 1.08 0.94; Si 2.94 0.62 -0.97; Si -0.27 1.13 -3.42; Si -1.66 2.59 -2.21; Si -3.36 1.56 -1.03; Cl -0.31 3.82 1.03; Si -1.59 -3.06 -2.10"}, "other site 2": {"energy_over_the_lowest_site_eV": 0.215, "nearest_neighbours_A": "1 Cl at 2.32, 1 Si at 2.36, 1 Cl at 2.39, 1 Si at 2.40", "height_over_the_clean_slab's_outermost_atom_A": -1.29, "most_displaced_atom_of_the_slab": "Cl, by 0.81 Å", "adatom's_Hirshfeld_moment_muB": 0.0, "atoms_around_the_adatom_A": "Cu 0.00 0.00 0.00; Cl -1.95 0.86 0.90; Si 1.52 -0.18 -1.81; Cl 0.24 -1.91 1.41; Si 0.65 -2.20 -0.69; Cl 2.79 1.15 1.27; Si 0.16 1.20 -3.19; Si -2.99 1.65 -0.85; Si 3.39 0.70 -0.68; Si -1.25 2.65 -1.99; Si -1.17 -3.01 -1.89; Cl 0.14 3.84 1.22"}, "rearranged structure": {"energy_over_the_lowest_site_eV": -0.119, "place": "beneath the surface", "nearest_neighbours_A": "2 Si at 2.38, 2 Si at 2.39, 1 Si at 2.41, 1 Si at 2.54", "height_over_the_clean_slab's_outermost_atom_A": -3.39, "most_displaced_atom_of_the_slab": "Si, by 0.08 Å", "adatom's_Bader_charge_e": 0.0, "adatom's_Hirshfeld_moment_muB": 0.0, "atoms_around_the_adatom_A": "Cu 0.00 0.00 0.00; Si -1.96 -0.85 -1.04; Si 0.85 1.96 -1.04; Si 2.33 0.50 0.24; Si -0.50 -2.33 0.24; Si 1.35 -1.35 1.46; Si -0.54 0.54 -2.42; Si -0.59 3.34 0.23; Si -3.34 0.59 0.23; Cl 0.86 -0.86 3.40; Si -2.38 2.38 1.42; Si 3.56 -0.83 -1.26; Si 0.83 -3.56 -1.26; Si 2.18 -2.18 -2.56; Si 0.80 -0.80 -3.85"}}, "clean_surface": {"band_edges_on_a_Γ_centred_2x2_mesh_from_the_vacuum_eV": {"r²SCAN+rVV10": [-6.15, -4.9], "HSE06+D3(BJ)": [-6.49, -4.8]}, "the_same_at_the_k_points_of_the_adatom's_runs,_which_can_miss_the_edges": {"r²SCAN+rVV10": [-6.22, -4.71], "HSE06+D3(BJ)": [-6.55, -4.6]}}, "free_atom": {"moment_muB": {"r²SCAN+rVV10": 1.0, "rev-vdW-DF2": 1.0, "PBEsol": 1.0, "HSE06+D3(BJ)": 1.0}}, "notes_on_the_results": {"doubts": ["The search met a structure in which the atom has gone beneath the surface, or displaced or reacted with its atoms, and which is 0.12 eV lower in r²SCAN+rVV10. So any barriers are those of a metastable adatom, and the barrier to that structure, which wasn't calculated, may be lower.", "In r²SCAN+rVV10 the lowest site, saddle of the hop, other site 1, other site 2 and rearranged structure have partly filled or nearly touching levels, so the energy and moment there may depend on the cell and the k-mesh, and no polaron was sought.", "In HSE06+D3(BJ) the lowest site and saddle of the hop have partly filled or nearly touching levels, so the energy and moment there may depend on the cell and the k-mesh, and no polaron was sought."]}, "run_times": ["r²SCAN+rVV10 relaxation of a clean slab (80 atoms): 61 s on 16 vCPUs (AMD EPYC).", "search for sites and paths on the learned potential PET-MAD-S v1.6.0 (81 atoms): 283 s on 8 vCPUs (Intel Xeon).", "r²SCAN+rVV10 single points that steer the search in the DFT code, 16 runs (81 atoms): 46 to 161 s each on 16 vCPUs (AMD EPYC, AMD EPYC 9755, Intel Xeon).", "search for sites and paths on the learned potential PET-MAD-S v1.6.0, corrected to the DFT points so far, 3 runs (81 atoms): 481 to 822 s each on 8 vCPUs (AMD EPYC).", "search for sites and paths on the learned potential PET-MAD-S v1.6.0, corrected to the DFT points so far (81 atoms): 429 s on 16 vCPUs (AMD EPYC).", "r²SCAN+rVV10 points that settle a minimum, and its search for lower states, in the DFT code, 4 runs (81 atoms): 124 to 505 s each on 16 vCPUs (AMD EPYC, Intel Xeon).", "r²SCAN+rVV10 points that settle a saddle, and its search for lower states, in the DFT code, 7 runs (81 atoms): 206 to 461 s each on 16 vCPUs (AMD EPYC, Intel Xeon, Intel Xeon 6975P-C).", "r²SCAN+rVV10 single point of a clean slab, with the search for lower states, in the DFT code (80 atoms): 48 s on 16 vCPUs (AMD EPYC).", "r²SCAN+rVV10 states of a free atom in the DFT code (1 atoms): 30 s on 8 vCPUs (AMD EPYC).", "r²SCAN+rVV10 single point of a clean slab, for its band edges, in the DFT code (80 atoms): 9 s on one H200.", "r²SCAN+rVV10 single points for the adatom's vibrations in the DFT code, 3 runs (81 atoms): 70 to 160 s each on 16 vCPUs (AMD EPYC, Intel Xeon).", "rev-vdW-DF2 relaxation of a clean slab, 2 runs (80 atoms): 29 to 65 s each on 16 vCPUs (AMD EPYC).", "rev-vdW-DF2 single point of a clean slab, with the search for lower states, in the DFT code (80 atoms): 61 s on 16 vCPUs (AMD EPYC).", "rev-vdW-DF2 states of a free atom in the DFT code (1 atoms): 20 s on 8 vCPUs (AMD EPYC).", "rev-vdW-DF2 points that settle a minimum, and its search for lower states, in the DFT code, 3 runs (81 atoms): 125 to 132 s each on 16 vCPUs (Intel Xeon).", "rev-vdW-DF2 points that settle a saddle, and its search for lower states, in the DFT code, 4 runs (81 atoms): 171 to 390 s each on 16 vCPUs (AMD EPYC, Intel Xeon).", "PBEsol relaxation of a clean slab, 2 runs (80 atoms): 17 to 48 s each on 16 vCPUs (AMD EPYC).", "PBEsol single point of a clean slab, with the search for lower states, in the DFT code (80 atoms): 51 s on 16 vCPUs (AMD EPYC).", "PBEsol states of a free atom in the DFT code (1 atoms): 11 s on 8 vCPUs (AMD EPYC).", "PBEsol points that settle a minimum, and its search for lower states, in the DFT code, 3 runs (81 atoms): 83 to 162 s each on 16 vCPUs (AMD EPYC, Intel Xeon).", "PBEsol points that settle a saddle, and its search for lower states, in the DFT code, 4 runs (81 atoms): 108 to 820 s each on 16 vCPUs (AMD EPYC, Intel Xeon).", "HSE06+D3(BJ) single point of a clean slab, with the search for lower states, in the DFT code (80 atoms): 27 s on one H200.", "HSE06+D3(BJ) states of a free atom in the DFT code (1 atoms): 29 s on 8 vCPUs (AMD EPYC).", "HSE06+D3(BJ) single point of a clean slab, for its band edges, in the DFT code (80 atoms): 8 s on one H200.", "HSE06+D3(BJ) single points, with the search for lower states, in the DFT code (81 atoms): 865 s on 32 vCPUs (AMD EPYC)."]}